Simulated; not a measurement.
{"fragment": "AlH2(hfac)", "formula": "AlC5H3O2F6", "abbreviations": {"hfac": "hexafluoroacetylacetonate, C5HO2F6"}, "face": "Ru(0001)", "about": "Part of a network of reactions for the thermal atomic layer deposition of Ru on itself. The slab was cut from the crystal at rev-vdW-DF2's lattice (a = 2.711, c = 4.276 Å), and is 6.4 Å thick, with its lowest 50% of atoms held. In rev-vdW-DF2's tests of this slab with Cl, CO and an adatom, a finer k-mesh than the energies' moved an energy of adsorption by up to 0.01 eV (0.5%), a wider cell (where the site was the same) by 0.01 eV (0.6%), and more held layers by 0.07 eV (3.3%), where the percentages are of those energies' mean size.", "method": "Plane-wave PAW DFT. rev-vdW-DF2 made the structures and vibrations, from starts that learned potentials proposed, and r²SCAN+rVV10, optB88-vdW and RPBE are single points on those structures. optB88-vdW is close kin to rev-vdW-DF2, so their agreement shows little, and RPBE has no dispersion, so it binds large fragments too weakly. A star marks what is adsorbed. Each fragment is alone in its cell on a clean face, where a film that grows is crowded and rough. Energies are electronic, with no zero-point energy unless they say so. The slab is Ru100, with its lowest 50 atoms held, in a cell of 1.59 nm² by 27.5 Å, with a dipole correction. Its k-mesh is 2×2 shifted for structures and 3×3 shifted for energies, which are extrapolated from a Gaussian smearing of 0.2 eV. Each energy had a search for lower electronic states. rev-vdW-DF2's also tested for a magnet, and the other methods have spin only where it found one. Free molecules and solids were relaxed in rev-vdW-DF2 too, in cells and meshes of their own, and each method has one cutoff for them and the slab. Atoms count as bonded within 1.22 times the sum of their covalent radii plus 0.1 Å, and hollows of different stacking aren't told apart. Wavenumbers are with the slab held still, so by the reduced mass the stretch of a bond to one of its atoms is too low, by up to about half where that atom is much the lighter.", "search": "The learned potential PET-MAD relaxed 112 starts, which were made by docking it at random sites. It then tried 96 changes to the lowest. Another learned potential relaxed 144 more starts. DFT relaxed 4 of the proposed structures.", "known_errors": ["Against 9 binding energies of H, O and small molecules on Ru, Rh and Ir, derived from measurements, the mean absolute error was 0.33 eV (29% of the mean size) in rev-vdW-DF2, 0.49 (43%) in r²SCAN+rVV10, 0.33 (29%) in optB88-vdW and 0.29 (25%) in RPBE. In rev-vdW-DF2, all of them were too strong. RPBE's error is mostly that of NH₃ and two alkanes, which it binds too weakly or not at all. In rev-vdW-DF2, 7 differences between them of over 0.2 eV (0.61 on average) were 25% off, and 100% had the right sign. So rev-vdW-DF2 missed our pass mark (0.2 eV and 25%, with differences under 50% off and 85% right in sign). Trends between faces are barely tested. No measured case had a halogen, a precursor or a large ligand, or was on Mo or a compound.", "In all 26 whole reactions that were checked against tabulated enthalpies (of metal halides, carbonyls and RuO₄), all four methods put the way from the gaseous precursor to the film too far uphill, by a mean 1.6 to 1.9 eV a molecule (47% to 57% of the mean size). Their spread doesn't show this error, and how it's shared among the steps is unknown.", "A random 75 early fragments were searched again, about three times as hard and from another seed. In rev-vdW-DF2 that found a state over 0.1 eV lower (3% of a mean formation energy) in 6 of them, by at most 0.8 eV. The larger ones among them had had about 50 to 65 starts on PET-MAD, where later ones have 112."], "first_starts_that_became_something_else_on_PET-MAD": {"AlH(hfac)* + H*": 58, "Al(hfac)* + 2 H*": 5, "AlH2(CF3C(O)CC(CF3)O)* + H*": 3, "AlH2(CF2C(O)CHC(CF3)O)* + F*": 2, "others": 2}, "adsorption_energy_eV": {"reaction": "AlH2(hfac)(g) → AlH2(hfac)*", "rev-vdW-DF2": -3.79, "r²SCAN+rVV10": -4.55, "optB88-vdW": -3.7, "RPBE": -1.32, "range": "3.23 eV, 97% of their mean size (0.85 eV without RPBE)", "signs": "agree"}, "formation_energy_eV": {"reaction": "Al(solid) + 2 H2O(g) + 5 CH4(g) + 6 HF(g) → AlH2(hfac)* + 13.5 H2(g)", "rev-vdW-DF2": 5.0, "r²SCAN+rVV10": 5.04, "optB88-vdW": 4.61, "RPBE": 9.18, "range": "4.57 eV, 77% of their mean size (0.43 eV without RPBE)", "signs": "agree"}, "desorption": {"about": "Whole, by detailed balance with an ideal gas, assuming that every collision sticks with no barrier, on 15 sites a nm². It may react sooner. The adsorbate's atoms vibrate harmonically on a rigid slab, with imaginary modes and those under 50 cm⁻¹ raised to that, which understates the entropy of what is loosely bound.", "°C": [200, 300, 400], "rev-vdW-DF2_zero_point_change_on_adsorbing_eV": -0.07, "free_energy_of_adsorption_at_10_Pa_eV": {"rev-vdW-DF2": [-2.32, -2.01, -1.7], "r²SCAN+rVV10": [-3.08, -2.77, -2.46], "optB88-vdW": [-2.24, -1.92, -1.62], "RPBE": [0.15, 0.46, 0.77]}, "log10_rate_constant_per_s": {"rev-vdW-DF2": [-21.0, -14.0, -9.1], "r²SCAN+rVV10": [-29.1, -20.7, -14.8], "optB88-vdW": [-20.1, -13.2, -8.5], "RPBE": [5.3, 7.7, 9.4], "range": [34.4, 28.4, 24.2], "range_without_RPBE": [9.0, 7.5, 6.3]}}, "in_rev-vdW-DF2": {"bonded": "Al to 3 Ru; H to 1 Ru; O to 1 Ru (×2); C to 1 Ru (×3)", "bonds_to_the_slab_Å": {"Al1–Ru(s)": [2.65, 2.78, 3.04], "H3–Ru(s)": [1.66], "O4–Ru(s)": [2.1], "C5–Ru(s)": [2.2], "C6–Ru(s)": [2.22], "C8–Ru(s)": [2.18], "O9–Ru(s)": [2.21]}, "own_bonds_Å": {"Al1–H2": 1.58, "Al1–H3": 2.0, "Al1–O4": 1.86, "O4–C5": 1.42, "C5–C6": 1.47, "C6–C8": 1.44, "Al1–O9": 1.86, "C8–O9": 1.4, "C8–C10": 1.52, "C10–F11": 1.35, "C10–F12": 1.38, "C10–F13": 1.35, "C5–C14": 1.52, "C14–F15": 1.35, "C14–F16": 1.35, "C14–F17": 1.36}, "bader_charge_e": -0.71, "bader_charges_e": {"Al1": 2.29, "O4": -1.21, "C5": 0.38, "C6": -0.11, "C8": 0.43, "O9": -1.22, "C10": 1.71, "F11": -0.64, "F12": -0.63, "F13": -0.61, "C14": 1.73, "F15": -0.64, "F16": -0.64, "F17": -0.61}, "work_function_eV": {"clean": 5.29, "with_it": 5.49}, "d_band_centre_of_the_bonded_atoms_when_clean_eV": -1.46, "largest_move_of_a_slab_atom_Å": 0.14, "wavenumbers_cm-1": "52 60 62 63 77 84 101 142 158 187 195 221 225 274 279 306 344 347 382 408 419 482 488 504 518 520 541 577 591 611 621 644 679 738 770 783 876 937 959 1026 1056 1087 1101 1136 1175 1217 1224 1385 1780 1903 3059", "poses_and_their_eV_above_it_on_the_structures_mesh": [["Al to 3 Ru; H to 1 Ru; O to 1 Ru (×2); C to 1 Ru (×3)", 0.0], ["Al to 3 Ru; H to 1 Ru (×2)", 0.38]], "structure_Å": "Al1 0.00 0.00 2.31; H2 0.09 0.57 3.78; H3 -0.92 1.64 1.65; O4 1.47 -1.09 1.98; C5 1.70 -2.50 2.06; C6 0.45 -3.27 2.16; H7 0.56 -4.26 2.63; C8 -0.89 -2.74 2.15; O9 -1.23 -1.38 2.14; C10 -1.90 -3.48 3.00; F11 -1.71 -4.82 3.01; F12 -3.19 -3.27 2.54; F13 -1.89 -3.05 4.27; C14 2.69 -2.76 3.19; F15 2.97 -4.08 3.31; F16 3.86 -2.09 3.02; F17 2.18 -2.34 4.39; Ru(s) -1.74 -0.99 0.03; Ru(s) 1.07 -0.93 -0.08; Ru(s) -0.38 1.40 0.10; Ru(s) 2.32 -3.25 0.09; Ru(s) -0.42 -3.36 0.12"}, "doubts": ["Some of these results are doubtful; see the notes after them."], "notes_on_the_results": {"doubts": ["In DFT 2 of its 4 starts didn't stay whole, and the lowest of those became AlH(hfac)* + H*, so this minimum may be a high and short-lived one, whose energy is no guide to how strongly the face binds it."]}, "run_times": ["a search for a fragment's poses with the learned potential PET-MAD (117 atoms): 878 s on 16 vCPUs (Intel Xeon).", "relaxations with a learned potential, and not DFT (117 atoms): 30 s on one shared H100.", "rev-vdW-DF2 relaxation of a slab, 5 runs (100 to 117 atoms): 82 to 1,999 s each on 16 vCPUs (AMD EPYC, Intel Xeon).", "rev-vdW-DF2 single point on a slab, with a search for lower electronic states, 2 runs (100 atoms): 43 to 1,062 s each on 16 vCPUs (AMD EPYC).", "r²SCAN+rVV10 single point on a slab, with a search for lower electronic states, 2 runs (100 to 117 atoms): 330 to 555 s each on 16 vCPUs (AMD EPYC).", "optB88-vdW single point on a slab, with a search for lower electronic states, 2 runs (100 to 117 atoms): 94 to 180 s each on 16 vCPUs (AMD EPYC, Intel Xeon).", "RPBE single point on a slab, with a search for lower electronic states, 2 runs (100 to 117 atoms): 73 to 428 s each on 16 vCPUs (AMD EPYC, Intel Xeon).", "a run of the DFT code that needed more memory (117 atoms): 338 s on 16 vCPUs (AMD EPYC).", "rev-vdW-DF2 single point on a slab, with a search for lower electronic states (117 atoms): 1,093 s on 32 vCPUs (Intel Xeon).", "rev-vdW-DF2 force constants of an adsorbate by finite differences in the DFT code, 3 runs (117 atoms): 1,141 to 1,320 s each on 16 vCPUs (AMD EPYC)."]}